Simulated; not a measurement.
{"material": "Co(0001) on Y₂O₃(110) (bixbyite structure)", "family": "metal films on oxides and halides", "design": {"metal": "Co(0001)", "substrate": "Y2O3(110)"}, "interface": "Co(0001) on Y₂O₃(110) (bixbyite structure)", "metal_structure": "hcp", "model": "A clean film on a clean face, at 0 K. It is strained to a common cell with at least six of its atoms to a layer, and never to a smaller one or a multiple of that, even where the two lattices match, so it usually meets the face at many different sites. The work of adhesion is the work to part them, or twice the metal's surface energy if that is less. The contact angle follows from it by the Young–Dupré equation.", "method": "r²SCAN+rVV10 with PAW at 450 eV, in the DFT code. The learned potential PET-MAD searched for the face's reconstruction and the film's placing, and DFT relaxed the lowest that it found, with the ceramic's lower half held and the film's outer layers rigid. There is no dipole correction. Each material's crystal and surface energy, and an insulator's band edges, were calculated once beforehand, and aren't among this design's timed runs.", "check_against_measurements": {"summary": "The work of adhesion was compared with published wetting, mostly read at second hand (Harding 1970, Ogino 1973, Li 1992, Gladkikh 2015, and others). Nearly all is of liquid drops, whose works were divided by 0.78, the median ratio of the liquids' measured tensions to the calculated surface energies. On 46 pairs, changes were 0.73 J/m² off, against 0.84 for predicting none, but changes of substrate alone were no better than predicting none, and Fe, Co and Ni on silica came out about 1 J/m² too low. So the least change is supported only for a change of metal. A single contact angle, fitted to all pairs, does better, at 0.60. Pairs that reacted in the laboratory were left out, though some are allowed here, such as Ti on MgO. The angle was not scored, and the height and the barrier are unchecked. Three pairs that were found later, on Y₂O₃ and BaTiO₃, were missed by 0.4 to 0.6 J/m², and leave those figures nearly as they are. Only 16 of the listed crystals were compared, so the rest are unchecked, as are films of Sb, Bi and compounds.", "properties": {"work of adhesion": {"bar": "missed, with an error in a change of 0.73 J/m² where at most 0.45 was allowed, and 73% of signs right where 80% were needed", "least_change_taken_as_resolved": "0.8 J/m²"}}, "failed": {"a work of adhesion's change between two substrates": "an error in a change of 0.68 J/m², against a bar of 0.45 and 0.60 for predicting no change"}}, "known_limit": "The work to part is the strained film's, while the metal's surface energy is the unstrained one. The contact angle, the cap on the work of adhesion and any interface energy therefore mix the two, and may be biased where the strain changes the film's area by over 5%, as it does in this cell. The size of that bias wasn't calculated.", "warnings": ["The pair was screened for reactions by a potential with no spin, which can miss this metal's.", "To fit the cell, the film is strained by over 7% in one direction, far more than a thick film would hold. The work to part is that strained film's, while the metal's surface energy, which sets the contact angle and caps the work of adhesion, is the unstrained one."], "work_of_adhesion_J_per_m2": 1.3, "work_to_part_J_per_m2": 1.3, "work_to_part_before_sides_relax_J_per_m2": 1.93, "work_to_part_by_PET_MAD_J_per_m2": 1.44, "contact_angle_degrees": 119, "metal_surface_energy_J_per_m2": 2.55, "ceramic_surface_energy_mean_of_both_faces_J_per_m2": 1.51, "first_layer_above_highest_ceramic_atom_angstrom": 2.03, "first_layer_to_nearest_ceramic_atom": {"Co–O": {"least_angstrom": 1.98, "mean_angstrom": 2.75}, "Co–Y": {"least_angstrom": 2.66, "mean_angstrom": 3.07}}, "area_angstrom2": 79.2, "film_principal_strains": [0.0956, -0.0184], "angle_as_laid_between_film_shortest_in_plane_bond_and_face_shortest_repeat_degrees": 14.4, "k_mesh": [3, 3, 1], "electron_barrier_with_HSE06_edges_eV": 2.33, "ceramic_HSE06_gap_on_its_mesh_eV": 5.69, "barrier_range_over_the_middle_atoms_eV": 0.35, "barrier_definition": "The bulk's HSE06 conduction edge, lined up on the electrostatic potential at the slab's middle atoms, less the slab's r²SCAN+rVV10 Fermi level. The range is the span of those atoms' line-ups. That span is between single sites of a thin, relaxed slab, and isn't the mean's error. In 101 test designs the innermost atoms alone moved the mean by at most about 0.25 eV.", "bulk_HSE06_and_r2SCAN_edges_seconds_on_16_CPUs": 275, "structure_relaxed_by_PET_MAD": {"cell_angstrom": [[-3.055, 8.641, 0.0], [-9.165, 0.0, 0.0], [0.0, 0.0, 32.285]], "elements": ["O", "Y", "O", "O", "Y", "Y", "O", "O", "Y", "O", "Y", "O", "O", "O", "Y", "Y", "O", "O", "O", "Y", "O", "Y", "O", "O", "Y", "Y", "O", "O", "Y", "O", "Y", "O", "O", "O", "Y", "Y", "O", "O", "O", "Y", "O", "Y", "O", "O", "Y", "Y", "O", "O", "Y", "O", "Y", "O", "O", "O", "Y", "Y", "O", "O", "O", "Y", "O", "Y", "O", "O", "Y", "Y", "O", "O", "Y", "O", "Y", "O", "O", "O", "Y", "Y", "O", "O", "O", "Y", "Co", "Co", "Co", "Co", "Co", "Co", "Co", "Co", "Co", "Co", "Co", "Co", "Co", "Co", "Co", "Co", "Co", "Co", "Co", "Co", "Co", "Co", "Co", "Co", "Co", "Co", "Co", "Co", "Co", "Co", "Co", "Co", "Co", "Co", "Co", "Co", "Co", "Co", "Co", "Co", "Co", "Co", "Co", "Co", "Co", "Co", "Co", "Co", "Co", "Co", "Co", "Co", "Co", "Co", "Co", "Co"], "positions_angstrom": [[-3.92, 4.39, 5.5], [-7.374, 8.434, 5.7], [-6.876, 6.312, 5.565], [-9.703, 2.736, 5.732], [-4.6, 6.423, 5.876], [-7.662, 2.129, 5.909], [-5.504, 1.663, 5.784], [-2.401, 6.682, 6.081], [-1.822, 4.477, 6.059], [-5.33, 8.624, 6.123], [-4.784, 3.307, 7.224], [-8.303, 0.817, 7.447], [-8.297, 7.821, 7.514], [-7.094, 3.423, 7.501], [-7.466, 5.655, 7.609], [-1.335, 1.385, 7.526], [-9.658, 5.267, 7.75], [-5.146, 5.54, 7.792], [-2.595, 3.245, 7.749], [-10.524, 7.386, 7.859], [-2.322, 0.101, 9.156], [-7.428, 2.013, 9.287], [-5.114, 2.201, 9.238], [-2.597, 6.333, 9.424], [-4.58, 0.002, 9.524], [-1.542, 4.313, 9.504], [-9.64, 2.306, 9.548], [-7.107, 6.431, 9.734], [-4.792, 6.62, 9.734], [-9.907, 8.563, 9.817], [-1.72, 1.218, 11.097], [-9.642, 5.394, 11.198], [-7.105, 3.055, 11.22], [-2.582, 3.374, 11.29], [-10.891, 7.281, 11.364], [-4.781, 2.96, 11.364], [-5.115, 5.175, 11.445], [-3.914, 0.801, 11.519], [-3.914, 7.835, 11.528], [-7.44, 5.26, 11.606], [-6.96, -0.001, 12.949], [-10.497, 4.181, 12.998], [-0.716, 1.925, 13.009], [-6.835, 6.795, 13.18], [-7.63, 2.158, 13.253], [-4.578, 6.478, 13.233], [-2.333, 6.159, 13.331], [-5.372, 2.385, 13.488], [-4.77, 0.135, 13.492], [-8.308, 4.311, 13.579], [-10.89, 7.69, 14.873], [-5.246, 5.114, 14.973], [-2.181, 3.526, 14.994], [-4.05, 7.772, 15.072], [-1.32, 1.354, 15.085], [-7.444, 5.676, 15.111], [-3.528, 0.929, 15.238], [-8.152, 1.267, 15.309], [-8.696, 7.552, 15.313], [-4.365, 3.084, 15.335], [-8.435, 4.43, 16.728], [-4.394, 6.292, 16.766], [-11.241, 6.469, 16.742], [-5.626, 2.005, 16.931], [-1.514, 4.296, 17.063], [-7.664, 8.613, 17.048], [-6.567, 6.658, 17.054], [-0.988, 2.114, 17.192], [-7.828, 2.308, 17.301], [-3.767, 4.187, 17.327], [-7.791, 5.595, 18.605], [-3.554, 0.955, 18.831], [-4.064, 7.242, 18.81], [-8.733, 7.707, 18.806], [-4.755, 2.909, 18.785], [-10.898, 7.255, 18.813], [-8.219, 0.866, 18.943], [-9.962, 5.156, 19.107], [-6.885, 3.587, 18.998], [-1.345, 0.783, 18.9], [-11.825, 5.0, 21.066], [-13.495, 6.844, 20.764], [-16.024, 6.177, 21.209], [-18.614, 5.466, 20.963], [-13.471, 9.226, 21.44], [-15.801, 8.996, 20.75], [-17.91, 7.916, 20.802], [-11.173, 7.331, 21.373], [-15.312, 11.292, 21.131], [-17.701, 10.453, 21.305], [-20.233, 9.855, 20.878], [-17.195, 13.093, 21.141], [-19.477, 12.342, 20.881], [-12.864, 11.613, 21.102], [-10.683, 5.914, 22.973], [-12.641, 7.859, 22.993], [-14.959, 7.513, 22.751], [-17.61, 6.658, 22.841], [-12.263, 10.386, 22.944], [-14.898, 9.913, 22.96], [-16.988, 8.92, 22.836], [-19.32, 8.705, 22.851], [-14.228, 12.242, 22.923], [-16.667, 11.7, 22.967], [-19.203, 11.077, 22.875], [-13.16, 5.546, 22.878], [-15.558, 4.778, 22.93], [-20.955, 12.859, 22.851], [-11.737, 4.995, 24.781], [-13.701, 6.847, 24.781], [-16.102, 6.23, 24.781], [-18.502, 5.612, 24.781], [-13.265, 9.316, 24.781], [-15.665, 8.699, 24.781], [-18.066, 8.081, 24.781], [-11.301, 7.464, 24.781], [-15.229, 11.168, 24.781], [-17.629, 10.55, 24.781], [-20.03, 9.933, 24.781], [-17.193, 13.019, 24.781], [-19.593, 12.402, 24.781], [-12.828, 11.785, 24.781], [-10.792, 6.024, 26.785], [-12.756, 7.876, 26.785], [-15.156, 7.258, 26.785], [-17.556, 6.641, 26.785], [-12.319, 10.344, 26.785], [-14.72, 9.727, 26.785], [-17.12, 9.11, 26.785], [-19.52, 8.493, 26.785], [-14.283, 12.196, 26.785], [-16.683, 11.579, 26.785], [-19.084, 10.962, 26.785], [-13.192, 5.407, 26.785], [-15.592, 4.79, 26.785], [-21.048, 12.813, 26.785]]}, "structure_relaxed_by_DFT": {"cell_angstrom": [[-3.055, 8.641, 0.0], [-9.165, 0.0, 0.0], [0.0, 0.0, 32.285]], "elements": ["O", "Y", "O", "O", "Y", "Y", "O", "O", "Y", "O", "Y", "O", "O", "O", "Y", "Y", "O", "O", "O", "Y", "O", "Y", "O", "O", "Y", "Y", "O", "O", "Y", "O", "Y", "O", "O", "O", "Y", "Y", "O", "O", "O", "Y", "O", "Y", "O", "O", "Y", "Y", "O", "O", "Y", "O", "Y", "O", "O", "O", "Y", "Y", "O", "O", "O", "Y", "O", "Y", "O", "O", "Y", "Y", "O", "O", "Y", "O", "Y", "O", "O", "O", "Y", "Y", "O", "O", "O", "Y", "Co", "Co", "Co", "Co", "Co", "Co", "Co", "Co", "Co", "Co", "Co", "Co", "Co", "Co", "Co", "Co", "Co", "Co", "Co", "Co", "Co", "Co", "Co", "Co", "Co", "Co", "Co", "Co", "Co", "Co", "Co", "Co", "Co", "Co", "Co", "Co", "Co", "Co", "Co", "Co", "Co", "Co", "Co", "Co", "Co", "Co", "Co", "Co", "Co", "Co", "Co", "Co", "Co", "Co", "Co", "Co"], "positions_angstrom": [[-3.92, 4.39, 5.5], [-7.374, 8.434, 5.7], [-6.876, 6.312, 5.565], [-9.703, 2.736, 5.732], [-4.6, 6.423, 5.876], [-7.662, 2.129, 5.909], [-5.504, 1.663, 5.784], [-2.401, 6.682, 6.081], [-1.822, 4.477, 6.059], [-5.33, 8.624, 6.123], [-4.784, 3.307, 7.224], [-8.303, 0.817, 7.447], [-8.297, 7.821, 7.514], [-7.094, 3.423, 7.501], [-7.466, 5.655, 7.609], [-1.335, 1.385, 7.526], [-9.658, 5.267, 7.75], [-5.146, 5.54, 7.792], [-2.595, 3.245, 7.749], [-10.524, 7.386, 7.859], [-2.322, 0.101, 9.156], [-7.428, 2.013, 9.287], [-5.114, 2.201, 9.238], [-2.597, 6.333, 9.424], [-4.58, 0.002, 9.524], [-1.542, 4.313, 9.504], [-9.64, 2.306, 9.548], [-7.107, 6.431, 9.734], [-4.792, 6.62, 9.734], [-9.907, 8.563, 9.817], [-1.72, 1.218, 11.097], [-9.642, 5.394, 11.198], [-7.105, 3.055, 11.22], [-2.582, 3.374, 11.29], [-10.891, 7.281, 11.364], [-4.781, 2.96, 11.364], [-5.115, 5.175, 11.445], [-3.914, 0.801, 11.519], [-3.914, 7.835, 11.528], [-7.44, 5.26, 11.606], [-6.968, -0.003, 12.927], [-10.494, 4.178, 12.993], [-0.718, 1.923, 12.992], [-6.837, 6.791, 13.163], [-7.633, 2.154, 13.246], [-4.582, 6.476, 13.228], [-2.334, 6.152, 13.32], [-5.378, 2.382, 13.469], [-4.777, 0.128, 13.486], [-8.31, 4.308, 13.569], [-10.886, 7.689, 14.861], [-5.254, 5.104, 14.944], [-2.181, 3.509, 14.973], [-4.048, 7.77, 15.05], [-1.322, 1.346, 15.073], [-7.45, 5.676, 15.106], [-3.527, 0.918, 15.187], [-8.155, 1.256, 15.27], [-8.698, 7.545, 15.28], [-4.367, 3.069, 15.317], [-8.448, 4.43, 16.71], [-4.406, 6.29, 16.723], [-11.232, 6.447, 16.71], [-5.636, 2.016, 16.877], [-1.521, 4.264, 17.034], [-7.654, 8.616, 17.035], [-6.581, 6.624, 17.051], [-0.937, 2.098, 17.166], [-7.817, 2.291, 17.259], [-3.779, 4.206, 17.296], [-7.825, 5.547, 18.589], [-3.452, 1.169, 18.498], [-4.061, 7.24, 18.735], [-8.734, 7.64, 18.778], [-4.736, 2.931, 18.725], [-10.909, 7.183, 18.769], [-8.181, 0.778, 18.842], [-10.023, 5.082, 19.106], [-6.887, 3.55, 18.963], [-1.358, 0.769, 18.841], [-11.621, 4.759, 21.037], [-13.535, 6.721, 20.703], [-15.865, 6.053, 21.277], [-18.458, 5.392, 21.138], [-13.138, 9.07, 21.444], [-15.565, 8.474, 21.207], [-17.868, 7.84, 20.809], [-11.24, 7.301, 21.445], [-15.137, 10.914, 21.247], [-17.544, 10.267, 21.328], [-19.977, 9.674, 20.791], [-17.022, 12.926, 21.294], [-19.34, 12.219, 20.925], [-12.72, 11.526, 21.2], [-10.057, 6.424, 23.166], [-12.002, 8.337, 23.283], [-14.408, 7.616, 23.061], [-16.913, 7.1, 23.046], [-11.532, 10.742, 23.039], [-13.997, 10.201, 23.196], [-16.368, 9.518, 23.168], [-18.824, 8.875, 22.893], [-13.586, 12.651, 23.097], [-15.969, 12.024, 23.142], [-18.371, 11.413, 23.122], [-12.554, 5.847, 22.985], [-14.911, 5.21, 23.203], [-20.332, 13.197, 23.032], [-11.549, 4.846, 25.1], [-13.513, 6.697, 25.1], [-15.913, 6.08, 25.1], [-18.314, 5.463, 25.1], [-13.076, 9.166, 25.1], [-15.477, 8.549, 25.1], [-17.877, 7.932, 25.1], [-11.112, 7.315, 25.1], [-15.04, 11.018, 25.1], [-17.441, 10.401, 25.1], [-19.841, 9.784, 25.1], [-17.004, 12.87, 25.1], [-19.405, 12.252, 25.1], [-12.64, 11.635, 25.1], [-10.603, 5.874, 27.104], [-12.567, 7.726, 27.104], [-14.968, 7.109, 27.104], [-17.368, 6.492, 27.104], [-12.131, 10.195, 27.104], [-14.531, 9.578, 27.104], [-16.932, 8.961, 27.104], [-19.332, 8.343, 27.104], [-14.095, 12.047, 27.104], [-16.495, 11.43, 27.104], [-18.896, 10.812, 27.104], [-13.004, 5.257, 27.104], [-15.404, 4.64, 27.104], [-20.86, 12.664, 27.104]]}, "run_times": ["search of a film's placings with PET-MAD (136 atoms): 76 s on 16 vCPUs (AMD EPYC).", "r²SCAN+rVV10 relaxation of a slab (136 atoms): 2,900 s on 60 vCPUs (AMD EPYC).", "r²SCAN+rVV10 relaxation of a slab, 5 runs (56 to 80 atoms): 63 to 4,214 s each on 16 vCPUs (AMD EPYC).", "r²SCAN+rVV10 levels of a slab (136 atoms): 215 s on 60 vCPUs (AMD EPYC)."]}